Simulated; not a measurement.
{"formula": "SnV3O9", "space_group": "Cc", "property": "Mössbauer parameters", "of": {"nucleus": "119Sn"}, "method": {"name": "r²SCAN", "program": "dft", "known_error": "In our tests its isomer shifts missed 27 measured ones by 0.12 mm/s on average, and its splittings were typically a quarter off, and too large for tin(II)."}, "notes": ["The parameters are for atoms at rest. Velocities are for the γ ray of 23.87 keV. They are calculated without the U, on the structure and in the magnetic order that r²SCAN+U gave. The splitting has the sign of eQVzz, for the excited level's tabulated quadrupole moment Q of −132 mb (Stone, IAEA, INDC(NDS)-0833, 2021).", "The hyperfine field rests on the calculated magnetic order, leaves out its orbital and dipolar parts, and isn't given as a value. At Sb in Pd₂MnSb it was 15% too large (Phys. Rev. C 13, OSTI 7362589).", "The isomer shift is against CaSnO₃ or SnO₂, from the density at the nucleus by a straight line that is fitted to the measured shifts of 27 sites. How well it ranks similar crystals hasn't been tested.", "Spin–orbit coupling is left out, which can move the gradients at and beside Sn. In our tests it moved some heavy elements' by next to nothing, and Bi's in Bi₂Se₃ by over half.", "The gradients are those of the magnetic state, whose order, uneven filling of the orbitals or slight distortion can give a site a gradient or an asymmetry that the structure's symmetry forbids.", "The remaining notes are on the crystal's structure and ground state.", "r²SCAN+U can choose the wrong magnetic order, or give one to a crystal that really has none.", "A U can give moments to a compound with one d electron that really has none, as it does the metal SrVO₃, and VO₂, whose ions really pair."], "caution": "The crystal's structure or ground state is in some doubt; see the notes after the results.", "structure": {"cell": {"a": 14.309, "b": 7.105, "c": 10.277, "beta": 126.4}, "sites": [["Sn", "4a", 0, 0.2454, 0], ["V", "4a", 0.127, 0.4051, 0.8166], ["V", "4a", 0.2528, 0.0352, 0.7539], ["V", "4a", 0.3676, 0.3997, 0.6778], ["O", "4a", 0.0189, 0.3616, 0.8359], ["O", "4a", 0.0951, 0.4582, 0.1597], ["O", "4a", 0.1479, 0.0941, 0.0941], ["O", "4a", 0.1921, 0.1821, 0.8156], ["O", "4a", 0.25, 0.4954, 0.504], ["O", "4a", 0.3235, 0.1726, 0.6962], ["O", "4a", 0.35, 0.1086, 0.4078], ["O", "4a", 0.4051, 0.4693, 0.3385], ["O", "4a", 0.4786, 0.3739, 0.6631]], "relaxed_in": "r²SCAN+U (U = 1 eV on V)", "starting_structure": "a calculated one from the Alexandria database"}, "values": {"sites": {"Sn": {"isomer_shift_mm_per_s": -0.02, "quadrupole_splitting_mm_per_s": -0.19, "Vzz_1e21_V_per_m2": 2.13, "asymmetry": 0.66, "Vzz_axis": "towards a neighbouring O", "contact_hyperfine_field_T": null}}}, "ground_state": {"method": "r²SCAN+U", "program": "dft", "energy_above_hull_meV_per_atom": 38, "magnetic_order": "ferromagnetic", "kind_of_order_is_decided_in_this_method": false}, "notes_on_the_results": {"notes": ["At Sn the calculation gives a contact hyperfine field of +27.7 T, counted as positive along the crystal's net spin moment.", "By Löwdin's projections, Sn's valence shell holds 0.79 s and 1.40 p electrons, of which the p orbital along the axis of Vzz holds 0.46 electrons, and the two across it 0.47 each on average. These counts move charge from anions to cations, so they compare only between sites with like neighbours, and to about 0.03 electron. In our tests an imbalance of under 0.2 electron followed the gradient poorly. In a few test crystals an s electron was worth about +3.6 mm/s of shift, and a p electron −0.4.", "The remaining notes are on the crystal's structure and ground state.", "The magnetic order is undecided, since the lowest states are too close to rank with confidence.", "The electrons with a U may settle in several states, and this is the lowest that a search found in this cell."]}, "run_times": {"this_property": ["r²SCAN single point, 3 runs (26 atoms, spin-polarised): from 24 s (24 k-points) to 73 s (108 k-points) on 16 vCPUs (AMD EPYC), summing to 2.4 min.", "r²SCAN single point with electric field gradients (26 atoms, 108 k-points, spin-polarised): 59 s on 16 vCPUs (AMD EPYC).", "Together these used 53 vCPU-minutes."]}}